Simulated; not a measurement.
{"formula": "Ba4As2Cl", "space_group": "R-3m", "property": "plasma frequency and Fermi velocity", "method": {"name": "r²SCAN+rVV10", "program": "The DFT code and BoltzTraP2 26.3.1", "known_error": "In our tests on 28 metals, its plasma frequencies missed the measured ones by 13% in the median and were mostly too high, most of all in the magnets Fe and FeSn, at 1.7 and 2.6 times the measured."}, "notes": ["BoltzTraP2 interpolated the bands from 761 irreducible k-points. The sums over the Fermi surface are at 300 K, without spin–orbit coupling, averaged over magnetic domains. The plasma frequency is Drude's, unscreened. All electrons are taken to have one mean free path λ, which isn't calculated. Correlations that make electrons heavier are left out.", "These are the figures of the magnetic order that is given, and can change much with that order.", "The remaining notes are on the crystal's structure and ground state.", "r²SCAN+rVV10 can give a metal moments that are too large, or that the real one lacks, and can choose the wrong order."], "caution": "Some of these results are doubtful; see the notes after them.", "values": {"plasma_frequency_eV": 0.36, "rms_fermi_velocity_1e5_m_per_s": 1.45, "resistivity_times_mean_free_path_1e-16_ohm_m2": 656, "lowest_plasma_frequency_eV": 0.11, "highest_plasma_frequency_eV": 0.43, "resistivity_times_mean_free_path_along_best_axis_1e-16_ohm_m2": 467, "resistivity_times_mean_free_path_along_worst_axis_1e-16_ohm_m2": null}, "structure": {"cell": {"a": 4.723, "c": 46.413}, "sites": [["Ba", "6c", 0, 0, 0.1173], ["Ba", "6c", 0, 0, 0.2906], ["As", "6c", 0, 0, 0.4133], ["Cl", "3a", 0, 0, 0]], "relaxed_in": "r²SCAN+rVV10", "starting_structure": "a calculated one from the Alexandria database"}, "ground_state": {"method": "r²SCAN+rVV10", "program": "dft", "energy_above_hull_meV_per_atom": null, "magnetic_order": "antiferromagnetic"}, "notes_on_the_results": {"notes": ["The plasma frequency is 0.43 eV in the ab plane and 0.11 along c, with a root mean square of 0.36. On their own k-mesh, these sums have 0.098 states per eV and atom at the Fermi level.", "The resistivity times λ is 467 × 10⁻¹⁶ Ω m² in the ab plane and 3500 along c, with a harmonic mean of 656. A product of over 999 isn't given as a value, since it is only rough, and the k-mesh's noise can make it far too low.", "A plasma frequency under 0.2 eV may be mostly the k-mesh's noise.", "In this method it has few carriers, whose number rests on a slight overlap of the bands, so these figures are only rough.", "The remaining notes are on the crystal's structure and ground state.", "The spin density's absolute value adds up to 0.67 μB per formula unit, and the moments within atomic spheres, without their signs, to 0.03. Before it's relaxed, this state lies 5.2 meV per atom below the one without spin, and 5.2 on a finer k-mesh. Another pattern of the spins is too close in energy to rank, so the pattern is in doubt, and with it the bands near the Fermi level. DFT often gives a crystal a spread spin that the real one lacks, so that spin, and any gap that it opens, may not be real.", "In its magnetic order, a distortion strains the crystal by up to 1.1% and shifts atoms by up to 0.09 Å, which is averaged out in the structure that is given.", "The ground state's bands, in r²SCAN+rVV10, touch or overlap only slightly, and that functional can close a real gap.", "The energy above the hull has no value, since the competing phases weren't searched for spins that no one atom holds, which could lower them too. The crystal's state without spin lies at least 43 meV per atom above the hull, by our list of measured and predicted phases in the same method, and perhaps much more."]}, "run_times": {"this_property": ["r²SCAN+rVV10 single point with band energies, 7 runs (14 atoms, 196 k-points, spin-polarised): from 80 s (bands at 46 k-points) to 4.7 min (bands at 320 k-points) on 16 vCPUs (Intel Xeon), summing to 22 min.", "BoltzTraP2, band interpolation and Boltzmann transport, 4 runs (14 atoms, 8 bands): from 2 s (46 irreducible k-points) to 7 s (761 irreducible k-points) on 4 vCPUs, summing to 15 s.", "Together these used 5.8 vCPU-hours."]}}